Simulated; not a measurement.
{"property": "migration barrier of a dopant or an impurity", "host": "Pt", "host_structure": "fcc", "guest": "Ag", "defect": "Ag on a site of Pt, paired with a vacancy of Pt", "definition": "The highest point of the lowest path that was found on which the guest can travel without end in at least one direction, counted from the defect's lowest form (a form is a relaxed local minimum). As for diffusion in equilibrium, the path needn't pass through that form, though a guest that starts there has to get out of it first. Only paths on which the vacancy stays within 4.0 Å of the guest's site count, so the path has any way that the vacancy needs round the guest as well as their exchange. It leaves out the energy to form the vacancy.", "method": "Plane-wave PAW DFT in our DFT code, on the host's r²SCAN lattice, with the supercell fixed and all atoms free. Forms were relaxed from many starts and joined by climbing-image elastic bands, in r²SCAN at 420 eV, in 108 sites with 2×2×2 k-points. In all it took 7 relaxations and 8 bands in r²SCAN. r²SCAN's barrier is from single points on the deciding structures, at 520 eV with 4×4×4 k-points. It has no spin polarisation. There is no zero-point, thermal, spin–orbit or added dispersion term.", "known_errors": "r²SCAN missed 10 measured activation energies of solutes in Cu and Al by 0.23 eV on average (at worst 0.56 too low). No other host was checked. The search can miss a lower form or path. A second one, with other random starts and twice the effort, moved 3 of 97 barriers by over 0.1 eV. VASP, on the same structures, came within 0.02 eV of 18 r²SCAN barriers of closed-shell defects in hosts with a gap, on average, and 0.11 at worst.", "migration_barrier_eV": {"r2SCAN": 1.1}, "r2SCAN_barrier_is_for_travel": "in all three dimensions", "highest_hop_in_which_the_guest_moves": {"top_over_the_lowest_form_eV": {"r2SCAN": 0.69}, "top_over_its_own_lower_end_in_r2SCAN_as_relaxed_eV": 0.81}, "diffusion_by_thermal_vacancies": {"about": "The activation energy is the formation energy, less the binding (positive if they attract), plus the migration barrier, all in r²SCAN.", "r2SCAN_vacancy_formation_eV": 0.58, "r2SCAN_binding_of_the_lowest_pair_eV": -0.07, "r2SCAN_activation_energy_eV": 1.76}, "directions": {"about": "These are r²SCAN's as relaxed, and those by extent count from form A. Directions and planes are in the conventional cell, and stand for their equivalents, which together may span more dimensions than one path does. All but the lowest had a lighter search, and so are upper bounds.", "r2SCAN_barriers_by_extent_of_travel_eV": {"in all three dimensions": 1.33}}, "path": {"about": "Structures and energies here are r²SCAN's as relaxed, before the final single points, and energies count from form A. A letter stands for all of a form's copies by symmetry, and a hop may be taken either way. Up to five of the lowest forms are listed, with those on the path. Other atoms than those named may lie well off their sites.", "forms": {"A": {"r2SCAN_energy_eV": 0.0, "is": "Ag on a site of Pt, with a site of Pt empty 2.8 Å from its own. Nearest to the guest are 11 Pt at 2.73 to 2.89 Å."}, "B": {"r2SCAN_energy_eV": 0.04, "is": "Ag on a site of Pt, with a site of Pt empty 3.9 Å from its own. Nearest to the guest are 12 Pt at 2.78 to 2.80 Å."}}, "hops": [{"hop": 1, "between": ["A", "B"], "largest_moves": "Pt by 2.6 Å", "r2SCAN_energies_along_it_eV": [0.0, 0.31, 1.04, 1.33, 1.08, 0.31, 0.04], "is_the_highest": true}, {"hop": 2, "between": ["A", "A"], "largest_moves": "Ag by 2.5 Å", "r2SCAN_energies_along_it_eV": [0.0, 0.2, 0.59, 0.81, 0.62, 0.21, 0.0]}], "a_sequence_of_hops_that_repeats": [1, 1, 2], "at_the_highest_saddle": "Nearest to the guest are 12 Pt at 2.74 to 2.92 Å."}, "r2SCAN_as_relaxed_by_sites_in_the_supercell_eV": {"108": 1.33}, "structures": {"about": "The cells are the host's r²SCAN ones. The atoms are those within 4.5 Å of the guest, in Å from it, as r²SCAN relaxed them. The saddle needn't lie beside the lowest form.", "space_group": "Fm-3m (225)", "conventional_cell_ang": [[3.94, 0.0, 0.0], [0.0, 3.94, 0.0], [0.0, 0.0, 3.94]], "supercell_ang": [[0.0, 0.0, 11.82], [11.82, 0.0, 0.0], [0.0, 11.82, 0.0]], "lowest_form": ["Ag 0.00 0.00 0.00", "Pt 1.89 -0.05 1.98", "Pt 1.89 -0.05 -1.98", "Pt -0.05 1.89 -1.98", "Pt -0.05 1.89 1.98", "Pt 1.88 -2.04 0.00", "Pt -2.04 1.88 0.00", "Pt -0.07 -2.04 1.97", "Pt -0.07 -2.04 -1.97", "Pt -2.04 -0.07 1.97", "Pt -2.04 -0.07 -1.97", "Pt -2.04 -2.04 0.00", "Pt -0.04 3.77 0.00", "Pt 3.77 -0.04 0.00", "Pt -0.08 -0.08 -3.94", "Pt -0.08 -0.08 3.94", "Pt -0.08 -4.02 0.00", "Pt -4.02 -0.08 0.00"], "highest_saddle": ["Ag 0.00 0.00 0.00", "Pt 1.86 -0.08 -2.01", "Pt 1.86 -0.08 2.01", "Pt -1.94 1.95 0.00", "Pt 1.85 -2.06 0.00", "Pt -0.12 1.84 -2.13", "Pt -0.12 1.84 2.13", "Pt -2.06 -0.09 -1.96", "Pt -2.06 -0.09 1.96", "Pt -0.09 -2.07 -1.97", "Pt -0.09 -2.07 1.97", "Pt -2.04 -2.06 0.00", "Pt 0.92 2.77 0.00", "Pt 3.73 -0.04 0.00", "Pt -0.11 -0.16 -3.98", "Pt -0.11 -0.16 3.98", "Pt -4.02 -0.08 0.00", "Pt -0.09 -4.07 0.00"]}, "warnings_in_any_run_including_those_set_aside": {"cutoff_below_recommended": "The cutoff of 420 eV is below the recommended 500 eV."}, "run_times": ["a stretch of the search, which is many r²SCAN relaxations and elastic bands, in our DFT code, 2 runs (107 atoms): 1,934 to 6,449 s each on 16 vCPUs (AMD EPYC).", "r²SCAN single point, at the higher cutoff and on the finer mesh, in our DFT code, 4 runs (107 atoms): 699 to 1,161 s each on 16 vCPUs (AMD EPYC, Intel Xeon).", "r²SCAN relaxation and single point of a cell without the pair, in our DFT code, 3 runs (107 to 108 atoms): 673 to 891 s each on 16 vCPUs (AMD EPYC)."]}